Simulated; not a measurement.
{"formula": "CsErCdTe3", "space_group": "Cmcm", "property": "point defect", "of": {"defect": "Cd on Er's site"}, "method": {"name": "HSE06 supercell at one k-point, with the atoms held where r²SCAN+rVV10 left them after a search in PBEsol, and corrected for its size", "program": "VASP 6.6.1, with our DFT code for the band gap and the permittivities, and pydefect 0.10.1 for the correction", "known_error": "This sort of defect wasn't checked systematically, but donors' levels deeper than 0.1 eV were 0.3 eV from measured ones on average, and anion vacancies' 0.5 eV; it binds localised holes less deeply than our study in r²SCAN, by up to 2 eV in the widest gaps."}, "notes": ["Charges from +1 to −1 were calculated, in a supercell of 48 atoms whose images lie 10.7 Å apart. There, at one mean-value k-point, away from Γ, VASP relaxed nine defect structures with PBEsol, and then, with r²SCAN+rVV10, the best at each charge that the defect held. A relaxation stops, often at its first step in the second functional, once it is predicted to gain under 4 meV more in the first or 8 meV in the second, and that gain is counted. One that runs out of steps may have up to 50 meV left. The size correction (after Kumagai and Oba) uses a static permittivity of 7.3 to 14.3 by axis.", "This Cd has no valence electron left to give once the defect's charge is −1, so at +1 the further holes are on the host's atoms. Only the nearest neighbours are listed, so longer bonds may be left out.", "The remaining notes are on the crystal's structure and ground state.", "Er is calculated as trivalent, with its 4f electrons held in the core, so their moment and levels are left out. Its PAW file is pslibrary's, regenerated with an added f projector that was set by agreement with VASP.", "The gap in r²SCAN+rVV10 is typically 20 to 30% too narrow, by our tests.", "With spin–orbit coupling a gap in r²SCAN+rVV10 is usually too narrow, so it needn't be nearer the real one than the gap without.", "The ground state's values with spin–orbit coupling are our DFT code's without it, plus the changes that VASP finds in r²SCAN, since our DFT code can't add it with our PAW files that hold 4f electrons in the core."], "caution": "Some of these results are doubtful; see the notes after them.", "values": {"host_band_gap_eV": 2.2, "stable_charges": null, "transition_levels": [{"charges": "+1/-1", "above_valence_band_eV": null, "below_conduction_band_eV": null}]}, "structure": {"cell": {"a": 4.465, "b": 16.732, "c": 11.707}, "sites": [["Cs", "4c", 0, 0.2511, 0.25], ["Er", "4a", 0, 0, 0], ["Cd", "4c", 0, 0.5416, 0.25], ["Te", "4c", 0, 0.9362, 0.25], ["Te", "8f", 0, 0.3762, 0.5435]], "relaxed_in": "r²SCAN+rVV10", "starting_structure": "a measured one from the Crystallography Open Database"}, "ground_state": {"method": "r²SCAN+rVV10", "program": "our DFT code", "energy_above_hull_meV_per_atom": 0, "magnetic_order_without_4f_moments": "none"}, "notes_on_the_results": {"notes": ["VASP then ran HSE06 on four of the defect's structures and on the perfect cell, with the atoms held. Those are the states that were stable in r²SCAN or might become so, and the hybrid hasn't tested any other charge. The valence-band top is the perfect cell's highest level, moved by r²SCAN's step from its k-point to the true top, and the gap of 2.2 eV is HSE06's by our DFT code. These values leave out spin–orbit coupling, which narrows the ground state's gap by 0.26 eV. The 4f electrons of Er are held in the core, so any band edge, level or trapping that they would bring is left out.", "As the Fermi level rises through the gap, the defect's charge seems to go from +1 to −1. (+1/−1) isn't settled: at a charge of 0, the study in r²SCAN, with self-interaction taken out, traps its hole, and the hybrid binds it less than that study does, and by under 0.6 eV if at all, on a structure from that study. Whatever that state's energy, the charges +1 and −1 cross 0.20 eV above the valence-band top and 1.99 eV below the conduction-band bottom, so the acceptor level is at least that deep. The charge of +1 may not be stable at all, since the state at a charge of 0 may lie lower.", "Counting from the valence-band top, the study from r²SCAN+rVV10's energies, in the same gap, has (0/−1) at 0.40 eV. That study's energy at a charge of 0 isn't plain r²SCAN's, whose self-interaction tends to spread a carrier. The trapped hole's energy is taken from its orbital, as calculated in the same structure without that carrier.", "At a charge of −1, it has 6 Te at 3.03 to 3.21 Å and 4 Cd at 3.74 Å, where Er had 6 Te at 3.09 to 3.12 Å and 4 Cd at 3.75 Å. At a charge of +1, it has 6 Te at 2.82 to 3.30 Å and 2 Cd at 3.39 to 3.46 Å, where Er had 6 Te at 3.09 to 3.12 Å and 4 Cd at 3.75 Å (of which 2 Cd are now 4.20 to 4.30 Å away), and lies 0.7 Å off the site, and 2 Te atoms have moved 0.7 Å towards the defect's site, and two Te have formed a bond of 2.82 Å.", "With self-interaction taken out, the study in r²SCAN traps a hole 0.40 eV from the valence-band top, at a charge of 0. Methods can differ by half an eV or more on such a carrier, even on one structure.", "These further numbers aren't settled. A state at a charge of 0 isn't counted, since a carrier is bound less than in r²SCAN with its self-interaction taken out. If it is counted, then by HSE06's own states, at +1, 0 and −1, the metastable (0/−1) lies 0.19 eV above the valence-band top.", "No starting structure put a second hole into the first one's distortion, so a state with two may lie lower than any here, which would deepen its level or add one.", "The remaining notes are on the crystal's structure and ground state.", "The ground state's band edges weren't searched for again with spin–orbit coupling, so its gap with that may be too wide."]}, "run_times": {"this_property": ["Our DFT code, r²SCAN single point, 2 runs (12 atoms): 7 s (24 k-points) and 13 s (120 k-points) on 4 vCPUs (AMD EPYC).", "Our DFT code, r²SCAN single point with band energies (12 atoms, 24 k-points, bands at 48 k-points): 9 s on 16 vCPUs (AMD EPYC).", "Our DFT code, r²SCAN single point with band energies, 2 runs (12 atoms): 7 s (24 k-points, bands at 8 k-points) and 11 s (81 k-points, bands at 4 k-points) on 4 vCPUs (AMD EPYC).", "Our DFT code, HSE06 single point with band energies (12 atoms, 24 k-points, bands at 1 k-point): 2.1 min on 16 vCPUs (Intel Xeon).", "Our DFT code, r²SCAN DFPT Γ-point phonons, permittivity and Born charges with their ground state (12 atoms, 48 k-points, 256-point k-mesh for the field's response in a reduced basis): 13 min on 16 vCPUs (Intel Xeon).", "pydefect, finite-size charge corrections, 15 runs: 2 to 3 s each on 4 vCPUs (AMD EPYC), summing to 40 s.", "Its runs, timed or not, include those on the perfect crystal, and the semilocal search for the defect's structures."]}}